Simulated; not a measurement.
{"formula": "Fe7C3", "space_group": "P6_3mc", "property": "plasma frequency and Fermi velocity", "method": {"name": "r²SCAN", "program": "The DFT code and BoltzTraP2 26.3.1", "known_error": "In our tests on 28 metals, its plasma frequencies missed the measured ones by 13% in the median and were mostly too high, most of all in the magnets Fe and FeSn, at 1.7 and 2.6 times the measured."}, "notes": ["BoltzTraP2 interpolated the bands from 4060 irreducible k-points. The sums over the Fermi surface are at 300 K, without spin–orbit coupling. The plasma frequency is Drude's, unscreened. All electrons are taken to have one mean free path λ, which isn't calculated. Correlations that make electrons heavier are left out.", "These are the figures of the magnetic order that is given, and can change much with that order.", "The remaining notes are on the crystal's structure and ground state.", "A real form can lie above another if it is made at high pressure or temperature. DFT can also misrank two forms, as r²SCAN puts rutile above anatase, and hcp Co above bcc.", "r²SCAN puts the magnetic metals Cr, Fe and Co too low in energy beside many of their compounds, so one that has been made can seem unstable, most of all where that element is among its competing phases.", "r²SCAN can give a metal moments that are too large, or that the real one lacks, and can choose the wrong order."], "caution": "The crystal's structure or ground state is in some doubt; see the notes after the results.", "values": {"plasma_frequency_eV": 2.47, "rms_fermi_velocity_1e5_m_per_s": 2.06, "resistivity_times_mean_free_path_1e-16_ohm_m2": 20.3, "lowest_plasma_frequency_eV": 2.44, "highest_plasma_frequency_eV": 2.53, "resistivity_times_mean_free_path_along_best_axis_1e-16_ohm_m2": 20.0, "resistivity_times_mean_free_path_along_worst_axis_1e-16_ohm_m2": 20.5, "spin_polarisation_of_current_percent": 12}, "structure": {"cell": {"a": 6.839, "c": 4.508}, "sites": [["Fe", "2b", "1/3", "2/3", 0], ["Fe", "6c", 0.1233, 0.8767, 0.1716], ["Fe", "6c", 0.4552, 0.5448, 0.4983], ["C", "6c", 0.1845, 0.8155, 0.7754]], "relaxed_in": "r²SCAN", "starting_structure": "a calculated one from the Materials Project"}, "ground_state": {"method": "r²SCAN", "program": "dft", "energy_above_hull_meV_per_atom": 200, "magnetic_order": "ferromagnetic"}, "notes_on_the_results": {"notes": ["The plasma frequency is 2.44 eV in the ab plane and 2.53 along c, with a root mean square of 2.47.", "The resistivity times λ is 20.5 × 10⁻¹⁶ Ω m² in the ab plane and 20.0 along c, with a harmonic mean of 20.3.", "The mean plasma frequency is 1.85 eV for the majority spin and 1.64 eV for the minority spin, which add in squares. In these sums the two spins have 0.11 and 0.39 states per eV and atom, with root-mean-square velocities of 3.25 and 1.55 × 10⁵ m/s. With one relaxation time, the current's spin polarisation is 12%, in favour of the majority spin.", "The remaining notes are on the crystal's structure and ground state.", "Another structure of this formula, one from the Materials Project in space group Pnma, lies 11 meV per atom below the crystal."]}, "run_times": {"this_property": ["r²SCAN single point with band energies, 37 runs (20 atoms, 704 k-points, spin-polarised): from 41 s (bands at 48 k-points) to 2.5 min (bands at 271 k-points) on 16 vCPUs (AMD EPYC), summing to 50 min.", "BoltzTraP2, band interpolation and Boltzmann transport, 5 runs (20 atoms, 18 bands): from 6 s (48 irreducible k-points) to 38 s (1,575 irreducible k-points) on 4 vCPUs (AMD EPYC), summing to 68 s.", "BoltzTraP2, band interpolation and Boltzmann transport (20 atoms, 18 bands, 4,060 irreducible k-points): 1.8 min on 32 vCPUs (Intel Xeon).", "Together these used 14 vCPU-hours."]}}